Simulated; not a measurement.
{"material": "YPd₃ on CdTe(110)", "family": "metallic compounds on III–V and II–VI semiconductors", "design": {"semiconductor": "CdTe", "face": "(110)", "contact": "YPd3"}, "name": "YPd₃ on CdTe(110)", "semiconductor": "CdTe", "semiconductor_face": "(110)", "contact": "YPd3", "contact_structure": "relaxed from COD 1522384", "contact_space_group": "Pm-3m", "spin": "none, so any magnetic order is left out", "terminating_element": null, "segregated_element": null, "method": "Periodic cells of alternating semiconductor and contact, each with two interfaces and its own orientation of the contact, which takes the strain. The learned potential PET-MAD chose each cell's endings and arrangement. Our DFT code then relaxed all but the semiconductor's middle in r²SCAN (PAW, 480 eV). A barrier joins r²SCAN's Fermi level to the bulk's HSE06 band edges through the electrostatic potential in that middle, with spin–orbit coupling in the valence edge. It and the interface energy are means of the cell's two interfaces. The interface energy is against the bulk semiconductor and the strained contact, whose strain energy is the learned potential's, at the chemical potentials given, which are in the middle of any range that is left free, and against the pure element for any added atoms. That with no reservoir has each cell at the potentials that favour it least, of those that the two crystals allow. A relaxation has settled once its forces are under 0.12 eV/Å and the next step promises under 0.03 eV, or once they are under 0.35 eV/Å and two steps have gained under 0.03 eV.", "check_against_measurements": {"summary": "This method failed its comparison with measurements on such contacts. Against 47 published barriers of cleanly laid contacts on III–V crystals, nearly all pure metals and two on an antimony-covered face, it was 0.30 eV off (root mean square), and 0.19 eV too low on average. The difference between two contacts on one crystal was 0.22 eV off, which is worse than the 0.17 eV of predicting none, though the difference between two semiconductors under one metal did beat that. These compounds, the ordered alloys and interface energies are unchecked. So these values are this method's, and aren't known to be a real contact's.", "properties": {}}, "notes": ["every interface is clean and at 0 K; the search lets the outer 3 to 4 Å of each crystal mix, which for a reactive metal can take up most or all of the contact, as that may be only 11 Å thick", "the search is short and can miss the lowest arrangement, and the barriers have no image lowering or band bending", "the k-mesh is shifted to leave out the zone's centre, so states at a band's very edge aren't sampled; a negative barrier means that the Fermi level lies in the band, and its size is rough", "VASP supplied the band edges' small steps from the k-mesh to the true extrema, and the spin–orbit shift", "the comparison with measurements above has no II–VI crystal; in a separate one, electron barriers on ZnS, ZnTe and CdTe were nearly 0.4 eV too low"], "caution": "Some of these results are doubtful; see the notes after them.", "electron_barrier_eV": -0.14, "hole_barrier_eV": 1.39, "hse06_band_gap_eV": 1.24, "interface_energy_J_per_m2": 0.39, "interface_energy_with_no_reservoir_J_per_m2": 1.28, "values_are": "means over the cells", "cells_without_a_result": 0, "barrier_standard_error_eV": 0.46, "barrier_standard_error_is": "from the difference between a cell's two interfaces", "chemical_potentials_against_the_elements_eV": {"Cd": -0.57, "Te": -0.57, "Y": -1.81, "Pd": -0.6}, "cells": [{"contact_face": "(110)", "contact_strains_percent": [-1.9, -1.9], "area_angstrom2": 91.3, "formula": "Cd34Pd52Te37Y22", "electron_barrier_eV": -0.14, "hole_barrier_eV": 1.39, "interface_energy_J_per_m2": 0.39, "rough_electron_barriers_at_the_semiconductors_upper_and_lower_faces_from_the_field_in_its_middle_eV": [-0.6, 0.31], "depth_of_the_deepest_atom_whose_bonding_differs_from_the_bulks_angstrom": 5.1, "k_mesh": [4, 2, 1], "largest_force_eV_per_angstrom": 0.068, "relaxation_settled": true, "thickest_mixed_layer_angstrom": 2.0, "contact_atoms": 74, "contact_atoms_over_3.6_angstrom_from_the_semiconductors": 46, "structure_from_the_learned_potential": {"lattice_angstrom": [[4.639, 6.561, 0.0], [-9.278, 6.561, 0.0], [-4.402, 2.348, 41.88]], "species": ["Y", "Y", "Y", "Y", "Pd", "Pd", "Pd", "Pd", "Pd", "Pd", "Pd", "Pd", "Pd", "Pd", "Pd", "Pd", "Pd", "Pd", "Pd", "Y", "Y", "Y", "Y", "Cd", "Pd", "Te", "Cd", "Te", "Te", "Te", "Y", "Te", "Te", "Cd", "Cd", "Cd", "Te", "Te", "Cd", "Te", "Cd", "Cd", "Te", "Te", "Te", "Te", "Cd", "Cd", "Cd", "Te", "Te", "Te", "Cd", "Cd", "Cd", "Te", "Te", "Te", "Cd", "Cd", "Cd", "Te", "Te", "Te", "Cd", "Cd", "Cd", "Te", "Te", "Te", "Cd", "Cd", "Cd", "Te", "Te", "Te", "Cd", "Cd", "Cd", "Te", "Te", "Te", "Cd", "Cd", "Cd", "Cd", "Cd", "Te", "Cd", "Te", "Te", "Te", "Y", "Te", "Te", "Cd", "Pd", "Cd", "Y", "Y", "Y", "Y", "Pd", "Pd", "Pd", "Pd", "Pd", "Pd", "Pd", "Pd", "Pd", "Pd", "Pd", "Pd", "Pd", "Pd", "Pd", "Y", "Y", "Y", "Y", "Pd", "Pd", "Pd", "Pd", "Pd", "Pd", "Pd", "Pd", "Pd", "Pd", "Pd", "Pd", "Y", "Y", "Y", "Y", "Pd", "Pd", "Pd", "Pd", "Pd", "Pd", "Pd", "Pd"], "cartesian_positions_angstrom": [[1.669, 4.771, -19.388], [-5.274, 4.796, -19.359], [-2.982, 8.04, -19.342], [-0.628, 1.528, -19.195], [-2.946, 3.171, -19.26], [-5.275, 9.689, -19.257], [-0.685, 6.399, -19.263], [-7.592, 6.426, -19.235], [1.614, 7.251, -17.915], [-0.637, 8.857, -17.898], [-7.54, 8.879, -17.871], [-2.985, 10.519, -17.863], [-5.238, 12.124, -17.808], [-0.632, 4.017, -17.789], [-2.971, 5.605, -17.748], [-5.292, 7.232, -17.728], [1.704, 4.827, -16.472], [-5.311, 4.715, -16.44], [-2.953, 8.041, -16.395], [-2.998, 3.108, -16.323], [-7.607, 6.487, -16.239], [-5.318, 9.668, -16.201], [-0.624, 6.558, -16.182], [3.226, 7.007, -15.616], [0.318, 2.632, -15.547], [-2.449, 10.103, -14.816], [-4.165, 6.362, -14.69], [-1.338, 4.364, -14.212], [-6.916, 8.371, -13.809], [1.056, 7.825, -13.748], [1.566, 4.828, -13.555], [-4.59, 5.272, -11.866], [-4.871, 11.606, -11.833], [-2.312, 10.269, -11.756], [-2.516, 3.342, -11.631], [-6.629, 9.557, -11.0], [0.191, 4.492, -10.925], [-2.28, 8.387, -9.516], [4.481, 6.469, -9.362], [-2.34, 1.71, -9.312], [-4.433, 6.525, -9.303], [0.002, 6.692, -9.195], [-6.931, 7.84, -8.941], [-4.586, 4.902, -6.976], [-4.665, 11.454, -6.99], [-0.018, 4.964, -6.918], [-2.308, 9.836, -7.007], [-7.0, 9.869, -6.917], [-2.282, 3.275, -6.936], [-2.32, 8.201, -4.639], [-6.959, 8.201, -4.639], [-2.32, 1.64, -4.639], [-4.639, 6.561, -4.639], [-9.278, 6.561, -4.639], [0.0, 6.561, -4.639], [-4.639, 4.92, -2.32], [-4.639, 11.481, -2.32], [0.0, 4.92, -2.32], [-2.32, 9.841, -2.32], [-6.959, 9.841, -2.32], [-2.32, 3.28, -2.32], [-2.32, 8.201, 0.0], [-6.959, 8.201, 0.0], [-2.32, 1.64, 0.0], [-4.639, 6.561, 0.0], [-9.278, 6.561, 0.0], [0.0, 6.561, 0.0], [-4.639, 4.92, 2.32], [-4.639, 11.481, 2.32], [0.0, 4.92, 2.32], [-2.32, 9.841, 2.32], [-6.959, 9.841, 2.32], [-2.32, 3.28, 2.32], [-2.32, 8.201, 4.639], [-6.959, 8.201, 4.639], [-2.32, 1.64, 4.639], [-4.639, 6.561, 4.639], [-9.278, 6.561, 4.639], [0.0, 6.561, 4.639], [-4.707, 5.022, 7.088], [-4.668, 11.492, 6.993], [0.108, 4.895, 6.916], [-2.336, 9.828, 6.965], [-6.89, 9.715, 6.968], [-2.354, 3.695, 6.491], [-4.549, 6.75, 9.372], [-4.671, 13.034, 9.408], [-7.057, 8.19, 9.366], [-0.396, 6.182, 9.351], [-2.174, 8.275, 9.373], [2.037, 7.13, 10.616], [-1.053, 3.955, 11.054], [2.001, 4.135, 11.156], [-4.208, 10.812, 11.283], [-4.668, 5.978, 12.143], [-1.666, 8.839, 12.239], [3.516, 6.04, 12.928], [0.45, 1.722, 12.985], [-2.691, 2.164, 13.535], [-5.04, 8.792, 13.645], [-0.478, 5.468, 13.674], [-7.421, 5.502, 13.706], [-4.932, 3.902, 13.792], [-2.8, 7.013, 13.802], [1.929, 3.872, 13.854], [-0.404, 7.967, 15.022], [-2.722, 9.588, 15.104], [1.863, 6.327, 15.157], [-5.044, 11.197, 15.25], [-7.295, 7.955, 15.249], [-0.436, 3.068, 15.253], [-2.682, 4.616, 15.258], [-5.064, 6.316, 15.294], [-2.757, 2.18, 16.586], [-5.015, 8.788, 16.648], [-0.398, 5.538, 16.647], [-7.377, 5.474, 16.635], [-0.43, 0.56, 16.594], [-5.05, 3.825, 16.728], [-2.707, 7.14, 16.717], [1.912, 3.877, 16.78], [-0.4, 7.954, 18.157], [-5.035, 11.246, 18.158], [-2.724, 4.665, 18.164], [-7.375, 7.939, 18.128], [-2.727, 9.596, 18.152], [1.916, 6.336, 18.151], [-5.044, 6.309, 18.165], [-0.427, 3.02, 18.14], [-2.722, 7.137, 19.622], [1.904, 3.851, 19.634], [-5.046, 3.848, 19.663], [-0.408, 0.576, 19.592], [-0.408, 5.497, 19.638], [-5.047, 8.769, 19.634], [-2.73, 2.209, 19.627], [-7.364, 5.492, 19.626], [1.911, 6.315, 21.107], [-2.715, 9.608, 21.099], [-0.421, 3.034, 21.1], [-5.061, 6.3, 21.109], [-0.39, 7.97, 21.142], [-5.043, 11.228, 21.091], [-2.732, 4.652, 21.106], [-7.367, 7.944, 21.084]]}, "structure_relaxed_in_r2scan": {"lattice_angstrom": [[4.639, 6.561, 0.0], [-9.278, 6.561, 0.0], [-4.405, 2.346, 41.862]], "species": ["Y", "Y", "Y", "Y", "Pd", "Pd", "Pd", "Pd", "Pd", "Pd", "Pd", "Pd", "Pd", "Pd", "Pd", "Pd", "Pd", "Pd", "Pd", "Y", "Y", "Y", "Y", "Cd", "Pd", "Te", "Cd", "Te", "Te", "Te", "Y", "Te", "Te", "Cd", "Cd", "Cd", "Te", "Te", "Cd", "Te", "Cd", "Cd", "Te", "Te", "Te", "Te", "Cd", "Cd", "Cd", "Te", "Te", "Te", "Cd", "Cd", "Cd", "Te", "Te", "Te", "Cd", "Cd", "Cd", "Te", "Te", "Te", "Cd", "Cd", "Cd", "Te", "Te", "Te", "Cd", "Cd", "Cd", "Te", "Te", "Te", "Cd", "Cd", "Cd", "Te", "Te", "Te", "Cd", "Cd", "Cd", "Cd", "Cd", "Te", "Cd", "Te", "Te", "Te", "Y", "Te", "Te", "Cd", "Pd", "Cd", "Y", "Y", "Y", "Y", "Pd", "Pd", "Pd", "Pd", "Pd", "Pd", "Pd", "Pd", "Pd", "Pd", "Pd", "Pd", "Pd", "Pd", "Pd", "Y", "Y", "Y", "Y", "Pd", "Pd", "Pd", "Pd", "Pd", "Pd", "Pd", "Pd", "Pd", "Pd", "Pd", "Pd", "Y", "Y", "Y", "Y", "Pd", "Pd", "Pd", "Pd", "Pd", "Pd", "Pd", "Pd"], "cartesian_positions_angstrom": [[1.663, 4.776, -19.398], [-5.274, 4.788, -19.381], [-2.974, 8.044, -19.37], [-0.63, 1.53, -19.241], [-2.94, 3.169, -19.253], [-5.275, 9.693, -19.25], [-0.678, 6.4, -19.256], [-7.595, 6.425, -19.226], [1.62, 7.253, -17.896], [-0.641, 8.862, -17.895], [-7.538, 8.876, -17.874], [-2.984, 10.522, -17.856], [-5.248, 12.132, -17.805], [-0.63, 4.006, -17.779], [-2.982, 5.616, -17.763], [-5.27, 7.223, -17.733], [1.697, 4.826, -16.464], [-5.326, 4.692, -16.445], [-2.926, 8.08, -16.404], [-2.991, 3.117, -16.367], [-7.603, 6.507, -16.293], [-5.33, 9.665, -16.258], [-0.655, 6.511, -16.244], [3.222, 6.992, -15.617], [0.317, 2.618, -15.593], [-2.477, 10.145, -14.836], [-4.168, 6.376, -14.745], [-1.35, 4.329, -14.183], [-6.931, 8.376, -13.784], [1.042, 7.811, -13.744], [1.548, 4.808, -13.616], [-4.582, 5.256, -11.837], [-4.873, 11.601, -11.777], [-2.327, 10.315, -11.762], [-2.51, 3.292, -11.682], [-6.672, 9.539, -11.032], [0.175, 4.492, -10.92], [-2.269, 8.383, -9.508], [4.494, 6.475, -9.353], [-2.335, 1.71, -9.289], [-4.421, 6.517, -9.318], [0.013, 6.685, -9.218], [-6.916, 7.837, -8.922], [-4.587, 4.907, -6.955], [-4.658, 11.456, -6.956], [-0.009, 4.964, -6.904], [-2.304, 9.83, -7.039], [-6.995, 9.868, -6.946], [-2.279, 3.283, -6.954], [-2.32, 8.201, -4.639], [-6.959, 8.201, -4.639], [-2.32, 1.64, -4.639], [-4.639, 6.561, -4.639], [-9.278, 6.561, -4.639], [0.0, 6.561, -4.639], [-4.639, 4.92, -2.32], [-4.639, 11.481, -2.32], [0.0, 4.92, -2.32], [-2.32, 9.841, -2.32], [-6.959, 9.841, -2.32], [-2.32, 3.28, -2.32], [-2.32, 8.201, 0.0], [-6.959, 8.201, 0.0], [-2.32, 1.64, 0.0], [-4.639, 6.561, 0.0], [-9.278, 6.561, 0.0], [0.0, 6.561, 0.0], [-4.639, 4.92, 2.32], [-4.639, 11.481, 2.32], [0.0, 4.92, 2.32], [-2.32, 9.841, 2.32], [-6.959, 9.841, 2.32], [-2.32, 3.28, 2.32], [-2.32, 8.201, 4.639], [-6.959, 8.201, 4.639], [-2.32, 1.64, 4.639], [-4.639, 6.561, 4.639], [-9.278, 6.561, 4.639], [0.0, 6.561, 4.639], [-4.687, 5.025, 7.076], [-4.658, 11.488, 6.963], [0.113, 4.901, 6.9], [-2.327, 9.822, 6.989], [-6.891, 9.72, 6.995], [-2.339, 3.693, 6.522], [-4.534, 6.755, 9.406], [-4.665, 13.017, 9.409], [-7.048, 8.182, 9.353], [-0.334, 6.213, 9.384], [-2.162, 8.283, 9.356], [2.104, 7.176, 10.59], [-1.009, 3.991, 10.998], [2.034, 4.165, 11.169], [-4.194, 10.818, 11.238], [-4.662, 5.977, 12.183], [-1.651, 8.817, 12.29], [3.511, 6.049, 12.953], [0.46, 1.734, 13.008], [-2.689, 2.126, 13.611], [-5.036, 8.797, 13.698], [-0.493, 5.463, 13.7], [-7.433, 5.485, 13.734], [-4.927, 3.91, 13.796], [-2.809, 7.002, 13.803], [1.928, 3.887, 13.835], [-0.42, 7.97, 15.046], [-2.717, 9.584, 15.114], [1.848, 6.307, 15.148], [-5.056, 11.206, 15.223], [-7.309, 7.955, 15.244], [-0.449, 3.066, 15.235], [-2.7, 4.616, 15.249], [-5.073, 6.312, 15.278], [-2.76, 2.166, 16.583], [-5.019, 8.785, 16.638], [-0.403, 5.531, 16.642], [-7.389, 5.476, 16.624], [-0.446, 0.563, 16.627], [-5.047, 3.822, 16.747], [-2.706, 7.13, 16.735], [1.902, 3.877, 16.785], [-0.4, 7.948, 18.149], [-5.037, 11.241, 18.147], [-2.728, 4.662, 18.16], [-7.381, 7.941, 18.122], [-2.735, 9.599, 18.139], [1.914, 6.327, 18.159], [-5.059, 6.311, 18.147], [-0.431, 3.02, 18.137], [-2.725, 7.135, 19.612], [1.902, 3.847, 19.624], [-5.051, 3.847, 19.649], [-0.409, 0.574, 19.589], [-0.408, 5.491, 19.628], [-5.052, 8.768, 19.623], [-2.732, 2.207, 19.62], [-7.369, 5.494, 19.619], [1.9, 6.319, 21.108], [-2.72, 9.606, 21.086], [-0.428, 3.033, 21.105], [-5.062, 6.301, 21.09], [-0.401, 7.969, 21.128], [-5.044, 11.226, 21.072], [-2.733, 4.654, 21.092], [-7.368, 7.941, 21.077]]}}], "notes_on_the_results": {"notes": ["at electron barriers under 0.12 eV the Fermi level is inside r²SCAN's own conduction band, whose electrons may hold the barrier up", "in its cell the two crystals have mixed, so the interface isn't abrupt: the barrier there is that of the mixed layer found, and not of the contact's own crystal and face, and the interface energy includes the heat of that reaction, as far as this thin cell and short search let it go", "the search could add or remove atoms at the chemical potentials given, as if from a reservoir, and the interface energy includes what that gained; had the two crystals been their only source, with pure elements left over, the same cells would give 1.28 J/m², or less if those elements reacted in turn", "the calculated gap is 0.2 to 0.4 eV narrower than the measured one"]}, "run_times": ["structure search with the learned potential PET-MAD (145 atoms): 1,295 s on 16 vCPUs (AMD EPYC).", "r²SCAN relaxation in our DFT code (145 atoms): 288 s on 16 vCPUs (AMD EPYC).", "r²SCAN single point in our DFT code (145 atoms): 492 s on 60 vCPUs (Intel Xeon)."]}